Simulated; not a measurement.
{"formula": "Be2SnGeAs4", "space_group": "I-4", "property": "point defect", "of": {"defect": "Al on Sn's site"}, "method": {"name": "r²SCAN supercell at one k-point, searched from several starting structures in PBEsol, corrected for its size, and set against HSE06's band edges", "program": "VASP 6.6.1, with our DFT code for the band edges and the permittivity, and pydefect 0.10.1 for the correction", "known_error": "Twenty-four acceptors' levels were 0.26 eV from measured ones on average, and mostly too deep; formation energies were 0.5 eV off for Schottky and Frenkel pairs, nearly all in halides, and a like calculation of neutral oxygen vacancies was 0.8 eV off."}, "notes": ["Charges from +1 to −1 were calculated, in a supercell of 48 atoms whose images lie 10.3 Å apart. There, at one mean-value k-point, away from Γ, VASP relaxed six defect structures with PBEsol, and then, with r²SCAN, the best at each charge that the defect held. A relaxation stops, often at its first step in the second functional, once it is predicted to gain under 4 meV more in the first or 8 meV in the second, and that gain is counted. One that runs out of steps may have up to 50 meV left. The size correction (after Kumagai and Oba) uses a static permittivity of 12.8 to 12.9 by axis.", "Only the nearest neighbours are listed, so longer bonds may be left out.", "The remaining notes are on the crystal's structure and ground state.", "With spin–orbit coupling a gap in r²SCAN is usually too narrow, so it needn't be nearer the real one than the gap without."], "values": {"host_band_gap_eV": 1.3, "stable_charges": [0, -1], "transition_levels": [{"charges": "0/-1", "above_valence_band_eV": 0.03, "below_conduction_band_eV": 1.28, "kind": "shallow acceptor"}], "formation_energy_with_fermi_level_at_valence_band_top_eV": {"0": 0.41, "-1": 0.44}, "formation_energy_with_fermi_level_in_mid_gap_eV": -0.21, "growth_for_these_energies": {"favours_the_defect": "most", "chemical_potentials_from_elements_at_0_K_eV": {"Al": -0.94, "Sn": -0.29}, "in_equilibrium_with": ["the phases into which the crystal would decompose, in its place", "solid BeGeAs₂ from the Materials Project", "solid AlAs from the Materials Project", "solid Be₃As₂ from our own calculations", "solid BeAs₂ (structure by analogy)"]}}, "structure": {"cell": {"a": 5.509, "c": 11.079}, "sites": [["Be", "2a", 0, 0, 0], ["Be", "2c", 0, 0.5, 0.25], ["Sn", "2b", 0, 0, 0.5], ["Ge", "2d", 0, 0.5, 0.75], ["As", "8g", 0.21, 0.2363, 0.1298]], "relaxed_in": "r²SCAN", "starting_structure": "a calculated one from the Open Quantum Materials Database"}, "ground_state": {"method": "r²SCAN", "program": "our DFT code", "energy_above_hull_meV_per_atom": 11, "magnetic_order": "none"}, "notes_on_the_results": {"notes": ["Aligned by the mean electrostatic potential, HSE06's valence-band top lies 0.19 eV below r²SCAN's, and its conduction-band bottom 0.17 eV above r²SCAN's, whose gap is 0.94 eV with the supercell's settings. These values leave out spin–orbit coupling, which narrows the ground state's gap by 0.10 eV. Unless it is said below, a deep level stays put while those edges move, so its depth changes by that edge's shift.", "The level (0/−1) is shallow: no deeper state of its hole was found by a search that began in PBEsol, and a hydrogen-like model with a calculated band mass of 0.36 free-electron masses binds it by roughly 0.029 eV.", "At a charge of −1, it has 4 As at 2.45 Å, where Sn had 4 As at 2.59 Å.", "These energies put the crystal 11 meV per atom above its competing phases of other formulas, which is within the functional's error, so it is taken as level with them, which narrows the chemical potentials' range or fixes them.", "With the Fermi level less than 0.86 eV below the conduction-band bottom its energy is below zero, so it would form until it had pushed the Fermi level back.", "The remaining notes are on the crystal's structure and ground state.", "At its size, the gap in r²SCAN is typically 20 to 40% too narrow, by our tests, and can be under half the real one."]}, "run_times": {"this_property": ["Our DFT code, r²SCAN single point (8 atoms, 4×4×4 k-mesh): 7 s on 4 vCPUs (AMD EPYC).", "Our DFT code, HSE06 single point with band energies (8 atoms, 5×5×5 k-mesh, bands at 2 k-points): 60 s on 16 vCPUs (AMD EPYC).", "Our DFT code, r²SCAN single point with band energies (8 atoms, 128 k-points, bands at 4 k-points): 23 s on 4 vCPUs (Intel Xeon).", "Our DFT code, r²SCAN DFPT Γ-point phonons, permittivity and Born charges with their ground state (8 atoms, 128 k-points, 432-point k-mesh for the density and further k-points of its own for the field's response): 59 s on 16 vCPUs (AMD EPYC).", "pydefect, finite-size charge corrections, 5 runs: 2 to 3 s each on 4 vCPUs (AMD EPYC), summing to 13 s.", "Its runs, timed or not, include those on the perfect crystal, and any on an element, but not those behind its hull of competing phases."]}}